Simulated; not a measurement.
{"formula": "Mg6GeO8", "space_group": "Fm-3m", "property": "point defect", "of": {"defect": "N on O's site", "site": ["O", "24e", 0.2274, 0, 0]}, "method": {"name": "HSE06 supercell at one k-point, with the atoms held where r²SCAN left them after a search in PBEsol, and corrected for its size", "program": "VASP 6.6.1, with our DFT code for the band gap and the permittivities, and pydefect 0.10.1 for the correction", "known_error": "Only two deep acceptors' levels were checked, which were 0.06 and 0.13 eV deeper than measured."}, "notes": ["The remaining notes are on the crystal's structure and ground state.", "The gap in r²SCAN is typically 20 to 30% too narrow, by our tests."], "caution": "Some of these results are doubtful; see the notes after them.", "structure": {"cell": {"a": 8.386}, "sites": [["Mg", "24d", 0, 0.25, 0.25], ["Ge", "4a", 0, 0, 0], ["O", "8c", 0.25, 0.25, 0.25], ["O", "24e", 0.2274, 0, 0]], "relaxed_in": "r²SCAN", "starting_structure": "a calculated one from the Alexandria database"}, "values": {"host_band_gap_eV": 6.18, "stable_charges": [3, 2, 1, 0, -1], "transition_levels": [{"charges": "+3/+2", "above_valence_band_eV": 0.26, "below_conduction_band_eV": 5.92}, {"charges": "+2/+1", "above_valence_band_eV": 0.35, "below_conduction_band_eV": 5.83}, {"charges": "+1/0", "above_valence_band_eV": 1.32, "below_conduction_band_eV": 4.86}, {"charges": "0/-1", "above_valence_band_eV": 2.58, "below_conduction_band_eV": 3.6}]}, "ground_state": {"method": "r²SCAN", "program": "our DFT code", "energy_above_hull_meV_per_atom": 11, "magnetic_order": "none"}, "notes_on_the_results": {"notes": ["Charges from +3 to −1 were calculated, in a supercell of 90 atoms whose images lie 10.3 Å apart. There, at one mean-value k-point, away from Γ, VASP relaxed 18 defect structures with PBEsol, and then, with r²SCAN, the best at each charge that the defect held. A relaxation stops, often at its first step in the second functional, once it is predicted to gain under 4 meV more in the first or 8 meV in the second, and that gain is counted. One that runs out of steps may have up to 50 meV left. The size correction (after Kumagai and Oba) uses a static permittivity of 8.7. Of two sites it is on the one that is lowest at a charge of −1, by 0.37 eV in PBEsol. Its other charges were started only there, and on another site its levels may differ.", "VASP then ran HSE06 on five of the defect's structures and on the perfect cell, with the atoms held. Those are the states that were stable in r²SCAN or might become so, and the hybrid hasn't tested any other charge. The valence-band top is the perfect cell's highest level, moved by r²SCAN's step from its k-point to the true top, and the gap of 6.2 eV is HSE06's by our DFT code.", "As the Fermi level rises through the gap, the defect's charge goes from +3 to +2, then +1, then 0, then −1. (+3/+2) lies 0.26 eV above the valence-band top and 5.92 eV below the conduction-band bottom. (+2/+1) lies 0.35 eV above the valence-band top and 5.83 eV below the conduction-band bottom. (+1/0) lies 1.32 eV above the valence-band top and 4.86 eV below the conduction-band bottom. (0/−1) lies 2.58 eV above the valence-band top and 3.60 eV below the conduction-band bottom.", "Counting from the valence-band top, the study from r²SCAN's energies, in the same gap, has (+2/+1) at 0.54 eV; (+1/0) at 1.45 eV; (0/−1) at 2.72 eV.", "At a charge of −1, it has 1 Ge at 1.85 Å and 4 Mg at 2.07 Å, where O had 1 Ge at 1.91 Å and 4 Mg at 2.11 Å. At a charge of 0, with one unpaired electron and 74% of the atoms' spin on one N, it has 1 Ge at 1.93 Å and 4 Mg at 2.16 Å, where O had 1 Ge at 1.91 Å and 4 Mg at 2.11 Å. At a charge of +1, with two unpaired electrons and 71% of the atoms' spin on one N, it has 1 Ge at 2.02 Å and 4 Mg at 2.17 to 2.30 Å, where O had 1 Ge at 1.91 Å and 4 Mg at 2.11 Å. At a charge of +2, with three unpaired electrons and 74% of the atoms' spin on one N, it has 4 Mg at 2.35 Å and 4 O at 2.72 Å, where O had 1 Ge at 1.91 Å and 4 Mg at 2.11 Å (of which 1 Ge is now 2.89 Å away), and lies 0.8 Å off the site. At a charge of +3, it has 1 O at 1.27 Å, 1 Ge at 1.91 Å and 1 Mg at 1.97 Å, where O had 1 Ge at 1.91 Å and 4 Mg at 2.11 Å (of which 3 Mg are now 3.17 to 4.16 Å away), and lies 2.1 Å off the site.", "At a charge of +3, HSE06 leaves a force of 1.3 eV/Å, net of any in the perfect cell, on an atom, so that state might gain up to some tenths of an eV by relaxing.", "That near the valence-band top, and at so high a charge, (+3/+2) may not lie in the gap at all, given the error of the correction for the cell's size.", "Each charge's spin was chosen in PBEsol, at a k-point that splits degenerate levels, so a higher one may be the true one. At a charge of +3 it has moved so far that it is really an interstitial beside a vacancy. Only the nearest neighbours are listed, so longer bonds may be left out.", "The charge +2 is stable by only 0.04 eV, which is within this method's error, so it may not be stable at all. In the study in r²SCAN, the last hole at a charge of +3 and +2 is bound hardly more deeply, if at all, than one that traps itself in the perfect crystal, which gains 0.73 eV with its self-interaction avoided. So it may belong or pass to the host, and those charges may not be stable. HSE06 often makes so wide a gap too narrow, by a few tenths of an eV or, in the widest, by over 2 eV, so levels may lie further from one edge or both than is given, and one just inside the true gap may be missed."]}, "run_times": {"this_property": ["Our DFT code, r²SCAN single point (15 atoms, 4×4×4 k-mesh): 4 s on 4 vCPUs (AMD EPYC).", "Our DFT code, HSE06 single point with band energies (15 atoms, 4×4×4 k-mesh, bands at 1 k-point): 19 s on 16 vCPUs (AMD EPYC).", "Our DFT code, r²SCAN single point with band energies (15 atoms, 5×5×5 k-mesh, bands at 4 k-points): 4 s on 4 vCPUs (AMD EPYC).", "Our DFT code, r²SCAN DFPT Γ-point phonons, permittivity and Born charges with their ground state (15 atoms, 4×4×4 k-mesh, further k-points of its own for the field's response): 16 s on 16 vCPUs (AMD EPYC).", "pydefect, finite-size charge corrections, 24 runs: 2 to 4 s each on 4 vCPUs (AMD EPYC), summing to 70 s.", "Its runs, timed or not, include those on the perfect crystal, and the semilocal search for the defect's structures."]}}